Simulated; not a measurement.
{"formula": "Sr5Pt2Au", "space_group": "I4/mcm", "property": "optical response and colour of a metal", "method": {"name": "r²SCAN", "program": "dft", "known_error": "In our tests on 21 metals, its reflectance near 633 nm missed the measured one by 4 percentage points in the median, but by 19 to 28 in copper, TiN and AuAl₂, and in an earlier test by 38 in VN."}, "notes": ["The spectrum is that of independent particles, without local fields or spin–orbit coupling. The free electrons' damping isn't calculated, but taken as 0.1 eV. The transitions between bands are smeared by 0.1 eV, and their lifetimes, which would smooth peaks and dips, are left out.", "A reflectance is a flat surface's at normal incidence, and the colour is that of its mirror reflection in daylight. They and ε are means over polarisations. The film is free-standing and has that mean ε, and the sunlight is AM1.5G. The sphere is far smaller than the wavelength, and a value for a range is a mean over photon energy. The dip is the lowest clear local minimum from 390 to 750 nm, and its place is only rough.", "The lowest plasmon is taken as the first energy at which ε₁ rises through zero with an ε₂ under 2, or under 5 if that zero is sharp. The strongest peak of energy loss can lie far higher."], "values": {"unscreened_plasma_energy_of_free_electrons_eV": 2.35, "least_unscreened_plasma_energy_over_polarisations_eV": 2.21, "polarisation_of_plasmon_and_onset": "along c", "lowest_plasmon_eV": 7.01, "interband_onset_eV": null, "reflectance_percent": {"450 nm": 44, "550 nm": 52, "633 nm": 58, "650 nm": 59}, "permittivity_at_633_nm": {"ε1": -5.1, "ε2": 12}, "dip_in_reflectance": {"wavelength_nm": 560, "reflectance_percent": 51}, "interband_ε2": {"0.5 eV": 48, "0.75 eV": 28, "1 eV": 23, "1.25 eV": 21, "1.5 eV": 17, "2 eV": 11, "3 eV": 4.9, "5 eV": 4.4}, "plasmonic_quality_−ε1/ε2_at_633_nm": 0.42, "colour_CIELAB": {"L*": 78, "a*": -2, "b*": 10, "C*": 10}, "sunlight_absorbed_by_an_opaque_piece_percent": 46, "daylight_through_a_10_nm_film_percent": 39, "width_of_hyperbolic_range_eV": 0.0, "absorption_of_a_small_sphere_in_water_um2_per_um3": {"400 to 700 nm": 35, "700 to 1350 nm": 7.1}, "mean_interband_ε2_from_800_to_2500_nm": 26}, "structure": {"cell": {"a": 8.112, "c": 15.229}, "sites": [["Sr", "4c", 0, 0, 0], ["Sr", "16l", 0.1721, 0.6721, 0.1362], ["Pt", "8h", 0.3776, 0.8776, 0], ["Au", "4a", 0, 0, 0.25]], "relaxed_in": "r²SCAN", "starting_structure": "a calculated one from the Alexandria database"}, "ground_state": {"method": "r²SCAN", "program": "dft", "energy_above_hull_meV_per_atom": 0, "magnetic_order": "none"}, "notes_on_the_results": {"notes": ["The free electrons' plasma energy is 2.35 eV (2.2 across c and 2.6 along c). The plasmon is given for light polarised along c, where the crystal conducts best. That polarisation's ε₁ first rises through zero at 0.89 eV, but with an ε₂ of 27 that is too damped to count as a plasmon. The lowest zero that is sharp, or has little loss, is the plasmon at 7.01 eV. By axis, the lowest plasmons are: 7.06 eV (a zero at 1.06 eV is too damped) across c and 7.01 eV (a zero at 0.89 eV is too damped) along c.", "Up to 8 eV, the mean ε₂ of the transitions between bands has a local peak of 5.8 at 4.5 eV. For light polarised along c, the ε₂ of the transitions between bands is already over 1 at 0.3 eV, the lowest energy that is looked at, so no onset is given. A clear window, in which it stays under 1 just above the plasmon, is looked for only where the plasmon lies under 5 eV.", "At 633 nm, by axis, ε is −3.7 + 15i across c and −7.8 + 7.1i along c. Depending on the polarisation, it reflects 54% across c and 66% along c, a contrast of 12 points.", "Between 0.5 and 5 eV, a small sphere of it in water absorbs with its most prominent peak at 2.92 eV, where its cross-section for each volume is 52 μm² per μm³ and ε is −0.64 + 3.7i for the polarisation that absorbs most. By 5 eV that cross-section has risen further, to 86. The sphere's plasmon needs ε₁ near −3.5 and a small ε₂.", "From 3.13 eV to 4.14 eV, ε₁ is negative for one polarisation and positive for another, and that is the widest of several such stretches. But to count as hyperbolic it has to be larger in size than ε₂ in both, and no such range is 0.05 eV wide. Within that stretch it comes nearest at 3.96 eV, where ε is −0.88 + 4.7i across c and 2.2 + 5.3i along c."]}, "run_times": {"this_property": ["r²SCAN single point with independent-particle optics (16 atoms, 147 k-points, 311 bands, k·p interpolation between the k-points): 4.8 min on 4 vCPUs (AMD EPYC)."]}}